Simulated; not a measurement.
{"formula": "YbIn2Se4", "space_group": "Cccm", "property": "Seebeck coefficient against doping and temperature", "of": {"carriers": "holes"}, "method": {"name": "Boltzmann equation at a constant relaxation time, on r²SCAN's bands with spin–orbit coupling and without rVV10", "program": "The DFT code and BoltzTraP2 26.3.1", "known_error": "In our tests on six undoped semimetals at 300 K, it had the wrong sign in four, and missed the measured coefficients by 9 to 177 μV/K. In later tests with the DFT code on ScAs and WSi₂, whose bands overlap by over 1 eV, it had the right signs, and missed their small coefficients by up to 7 μV/K. In our tests on 18 doped crystals with gaps under 1 eV in r²SCAN, it missed 76 measured coefficients by 24 μV/K in the median, and nine in ten by under 100. Our checks add no k-points between the lines that a note describes, so a value can occasionally be off by several times what they show, above all where many bands cross near an edge, as in a supercell."}, "notes": ["Each mass is that of one parabolic band with as many holes and the same conductivity or Seebeck coefficient. Those are of the holes alone, and count the undoped crystal's own among them.", "The values without an axis are for grains of all orientations side by side.", "While one sign of carrier conducts, the coefficient depends on how the relaxation time changes with energy, and not on its length. The second set of values has scattering in proportion to the density of states, which in doped crystals missed measurements by more, nearly always falling short, and sometimes had the wrong sign. Among undoped semimetals it had the measured sign in CoSi, NbP, NbAs, TaAs and ScAs, but on r²SCAN's bands not in Fe₂VAl.", "Doping only moves the Fermi level in the static crystal's bands, which is crude at 10²¹ per cm³. Phonon drag and polarons are left out, and whether the crystal can be so doped or so heated isn't calculated.", "The remaining notes are on the crystal's structure and ground state.", "r²SCAN binds trivalent Yb too weakly, by about 0.6 eV for each Yb atom beyond its usual error, and divalent YbCl₂ by 0.4, in our tests against measurement.", "r²SCAN puts ytterbium's filled 4f states too high, so the real gap may be much wider than r²SCAN's."], "caution": "Some of these results are doubtful; see the notes after them.", "values": {"net_doping_per_cm3": [1e+18, 1e+19, 1e+20, 1e+21], "seebeck_coefficient_microvolt_per_K": {"300 K": [-99, -99, -102, -124], "600 K": [-76, -76, -78, -92], "900 K": [-77, -77, -78, -86]}, "seebeck_coefficient_with_scattering_by_density_of_states_microvolt_per_K": {"300 K": [-91, -92, -93, -106], "600 K": [-80, -80, -82, -97], "900 K": [-66, -66, -68, -79]}, "seebeck_coefficient_by_axis_microvolt_per_K": {"a": {"300 K": [-99, -99, -102, -126], "600 K": [-75, -75, -77, -91], "900 K": [-76, -76, -77, -86]}, "b": {"300 K": [-135, -135, -137, -140], "600 K": [-109, -109, -111, -127], "900 K": [-95, -95, -96, -108]}, "c": {"300 K": [-83, -83, -86, -110], "600 K": [-55, -55, -57, -71], "900 K": [-63, -63, -63, -70]}}, "conductivity_over_relaxation_time_1e18_per_ohm_m_s": {"300 K": [18, 18, 17, 12], "600 K": [34, 34, 33, 29], "900 K": [43, 43, 43, 39]}, "conductivity_over_relaxation_time_by_axis_1e18_per_ohm_m_s": {"a": {"300 K": [41, 41, 39, 28], "600 K": [76, 76, 75, 65], "900 K": [96, 96, 95, 86]}, "b": {"300 K": [3.8, 3.7, 3.5, 2.4], "600 K": [11, 11, 11, 8.9], "900 K": [17, 17, 16, 14]}, "c": {"300 K": [9.7, 9.7, 9.3, 6.9], "600 K": [14, 14, 14, 13], "900 K": [17, 17, 16, 15]}}, "undoped_seebeck_coefficient_microvolt_per_K": {"300 K": -99, "600 K": -76, "900 K": -77}, "undoped_seebeck_coefficient_with_scattering_by_density_of_states_microvolt_per_K": {"300 K": -91, "600 K": -80, "900 K": -66}, "undoped_seebeck_coefficient_by_axis_microvolt_per_K": {"a": {"300 K": -99, "600 K": -75, "900 K": -76}, "b": {"300 K": -135, "600 K": -109, "900 K": -95}, "c": {"300 K": -83, "600 K": -55, "900 K": -63}}, "undoped_conductivity_over_relaxation_time_1e18_per_ohm_m_s": {"300 K": 18, "600 K": 34, "900 K": 43}, "undoped_conductivity_over_relaxation_time_by_axis_1e18_per_ohm_m_s": {"a": {"300 K": 41, "600 K": 76, "900 K": 96}, "b": {"300 K": 3.8, "600 K": 11, "900 K": 17}, "c": {"300 K": 9.7, "600 K": 14, "900 K": 17}}, "undoped_carriers_of_each_sign_per_cm3": {"300 K": 5.5e+20, "600 K": 1.2e+21, "900 K": 1.8e+21}, "fermi_level_below_the_valence_band_top_eV": {"300 K": [-0.08, -0.08, -0.08, -0.06], "600 K": [-0.15, -0.15, -0.15, -0.12], "900 K": [-0.21, -0.21, -0.21, -0.18]}, "conductivity_mass_in_electron_masses": {"300 K": [270, 270, 270, 280], "600 K": [300, 300, 300, 300], "900 K": [350, 350, 350, 350]}, "seebeck_mass_in_electron_masses": {"300 K": [41, 41, 41, 41], "600 K": [21, 21, 21, 21], "900 K": [13, 13, 12, 12]}, "overlap_of_these_bands_eV": 0.01}, "structure": {"cell": {"a": 6.792, "b": 10.431, "c": 10.553}, "sites": [["Yb", "4a", 0, 0, 0.25], ["In", "8l", 0.0049, 0.2808, 0], ["Se", "8k", 0.25, 0.25, 0.1889], ["Se", "8l", 0.2114, 0.936, 0]], "relaxed_in": "r²SCAN+rVV10", "starting_structure": "a calculated one from the Materials Project"}, "ground_state": {"method": "r²SCAN+rVV10", "program": "dft", "energy_above_hull_meV_per_atom": 40, "magnetic_order": "none"}, "notes_on_the_results": {"notes": ["Those differ slightly, which adds to the error of any difference between the runs, and can by itself fail a check.", "The undoped crystal's own electrons and holes change the coefficient by 10 μV/K or more up to 10²¹ per cm³ at 300 K, up to 10²¹ at 600 K and up to 10²¹ at 900 K, and the second set's often at heavier doping and lower temperature too. Those values, of which some even have their sign reversed, hang on the overlap, and on giving electrons and holes the same relaxation time. r²SCAN can close a real gap.", "The holes are so heavy that they may hop rather than move in bands, which the calculation assumes.", "The bands have an overlap of 0.01 eV, against a gap of 0.06 eV without spin–orbit coupling. A narrow gap or an overlap can change much with the method, and these results with it. r²SCAN puts empty f bands too low and filled ones too high, so these results would be unreliable if the narrow f bands of Yb lay near a band edge, which this calculation doesn't tell.", "Within 0.3 eV of their top, the valence bands have maxima at the zone-boundary point k = (0, 0, 0.5) (one valley, shared by 2 bands), at the zone-boundary point k = (0, 1, 0) (one valley, 0.02 eV lower), at the zone-boundary point k = (0, 0, 0.5) (one valley, 0.03 eV lower), at Γ (one valley, shared by 3 bands, 0.03 eV lower) and further off at other points. Here k is in the reciprocal axes of the conventional cell. Valleys with a barrier of under 15 meV between them count as one. Where two bands cross, the interpolation can make the crossing look like a valley.", "The holes are so heavy that their band is probably the f band of Yb, so these values are unreliable.", "The sums count the calculated bands' states within 1.2 eV of the band edges, with BoltzTraP2's limit on the Fermi function's argument (fd._FD_XMAX) set to 60. For the second set, our script finds the mean squared velocity at each energy in bins of 0.005 meV, on up to eight randomly shifted k-meshes.", "BoltzTraP2 interpolated the bands from 663 k-points that symmetry leaves distinct, and misses further points near the edges by about 1 meV. The crystal's lattice planes lie up to 10.6 Å apart, so each k-point near a band edge was put on a line of 12 across the zone, at right angles to those planes. As a check, the sums were repeated with lines of half as many, and with a Fourier series that is smoother from one line to the next, and on a coarser mesh of the interpolated bands, each time with other random shifts. That changes the given tables of Seebeck coefficients and conductivities by 2% or less, with a coefficient's size taken as at least 86 μV/K and at most 500.", "The undoped values hang on the overlap, and the coefficient above all on the assumption that electrons and holes have the same relaxation time.", "No doping that was calculated gives the coefficient the carriers' own sign, so they have no power factor."]}, "run_times": {"this_property": ["r²SCAN single point (14 atoms, 32 k-points): 23 s on 4 vCPUs (AMD EPYC).", "r²SCAN single point (14 atoms, 256 k-points): 26 s on 16 vCPUs (AMD EPYC).", "r²SCAN single point with band energies, 2 runs (14 atoms, 144 k-points): 25 s (bands at 33 k-points) and 38 s (bands at 133 k-points) on 16 vCPUs (AMD EPYC).", "r²SCAN+SOC single point with band energies, 5 runs (14 atoms, 144 k-points): from 27 s (bands at 26 k-points) to 2.4 min (bands at 129 k-points) on 16 vCPUs, summing to 6.1 min.", "r²SCAN+SOC single point with band energies, 2 runs (14 atoms, 144 k-points): 11 min (bands at 152 k-points) and 14 min (bands at 151 k-points) on 16 vCPUs (Intel Xeon).", "BoltzTraP2, band interpolation and Boltzmann transport, 4 runs (14 atoms, 12 bands): from 17 s to 34 s (both of those: 663 irreducible k-points) on 4 vCPUs, summing to 93 s.", "BoltzTraP2, band interpolation and search for valleys (14 atoms, 12 bands, 366 irreducible k-points): 9 s on 4 vCPUs (AMD EPYC).", "Together these used 8.9 vCPU-hours."]}}